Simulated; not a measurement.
{"formula": "MgCoGa", "space_group": "Imma", "property": "relaxed structure and formation energy", "method": {"name": "r²SCAN", "program": "dft", "known_error": "On magnetic metals in our tests, it missed measured formation enthalpies by 0.08 eV per atom and volumes by 2% on average. Its competing phases and elements may have used one too. Put on one zero, their energies agreed within 0.13 meV per atom in nine of ten, but about one magnetic run in fifty ended in another state."}, "notes": ["A learned potential took the relaxation's first steps, and DFT finished it. No distortion of lower symmetry was looked for, except any that an order of spins or orbitals brings, so the crystal may be unstable against one.", "The hull is built from a list of measured and predicted phases of these elements, in the same method. Most of those were relaxed by a learned potential and then loosely by DFT, which in a few left the potential's cell as it was.", "In our tests the cohesive energies of 22 transition metals missed by 0.4 eV per atom on average, and a compound carries its elements' errors in proportion.", "The states at the Fermi level are averaged over about 0.1 eV.", "The formation energy is relative to hcp Mg, ferromagnetic fcc Co (lower in r²SCAN than its usual form) and α-Ga.", "Our list of phases has no other structure of this formula, so none was compared.", "r²SCAN puts the magnetic metals Cr, Fe and Co too low in energy beside many of their compounds, so one that has been made can seem unstable, most of all where that element is among its competing phases. In our tests, the formation energies of CoSb, Co₂P, Zr₂Co, HfCo₂, FeGe, FeSi and Cr₃Si lay about 0.1 to 0.2 eV per atom above measured ones, but those of Pt's alloys with Cr or Fe (CrPt₃, FePt, FePt₃ and Fe₃Pt) lay about as far below.", "r²SCAN can give a metal moments that are too large, or that the real one lacks, and can choose the wrong order."], "values": {"formation_energy_eV_per_atom": -0.198, "energy_above_hull_meV_per_atom": 0, "cohesive_energy_eV_per_atom": 3.29, "band_gap_eV": 0.0, "states_at_fermi_level_per_eV_per_atom": 0.38, "unenhanced_sommerfeld_coefficient_mJ_per_K2_per_mol_of_atoms": 0.89, "density_g_per_cm3": 5.79, "volume_Å3_per_atom": 14.63, "magnetic_order": "ferromagnetic", "kind_of_order_is_decided_in_this_method": true, "net_moment_μB_per_formula_unit": 1.38, "dimensions_of_bonding": 3, "is_polar": false, "nearest_neighbours_Å": {"Co–Co": 2.48, "Co–Ga": 2.48, "Mg–Co": 2.82}, "neighbours": {"Mg": "6 Co (2 at 2.82 and 4 at 2.99 Å), 6 Ga (4 at 2.90 and 2 at 2.95 Å) and 4 Mg (2 at 3.02 and 2 at 3.10 Å)", "Co": "2 Co at 2.48 Å, 4 Ga at 2.48 Å and 6 Mg (2 at 2.82 and 4 at 2.99 Å) [icosahedron]", "Ga": "4 Co at 2.48 Å, 2 Ga at 2.55 Å and 6 Mg (4 at 2.90 and 2 at 2.95 Å) [icosahedron]"}, "lowest_mixture_of_other_formulas": [{"formula": "Mg3Co4Ga2", "space_group": "C2/m", "share_of_atoms": 0.536, "formation_energy_eV_per_atom": -0.159, "structure_is_from": "our own calculations"}, {"formula": "MgCoGa2", "space_group": "P2_1/c", "share_of_atoms": 0.381, "formation_energy_eV_per_atom": -0.219, "structure_is_from": "OQMD"}, {"formula": "Mg5Ga2", "space_group": "Ibam", "share_of_atoms": 0.083, "formation_energy_eV_per_atom": -0.142, "structure_is_from": "the Materials Project"}], "energy_above_that_mixture_meV_per_atom": -18}, "structure": {"cell": {"a": 4.958, "b": 5.108, "c": 6.933}, "sites": [["Mg", "4e", 0, 0.25, 0.6158], ["Co", "4c", 0.25, 0.25, 0.25], ["Ga", "4a", 0, 0, 0]], "relaxed_in": "r²SCAN", "before_relaxation": {"source": "a calculated one from the Open Quantum Materials Database", "space_group": "Imma", "cell": {"a": 5.059, "b": 5.119, "c": 6.833}, "sites": [["Mg", "4e", 0, 0.25, 0.613], ["Co", "4c", 0.25, 0.25, 0.25], ["Ga", "4a", 0, 0, 0]]}}, "notes_on_the_results": {"notes": ["The relaxed crystal is itself among the listed phases, one from OQMD."]}, "run_times": {"relaxation_and_ground_state": ["The learned potential PET-OMat, first guess at the structure, which DFT may not use (6 atoms): 8 s on 4 vCPUs (Intel Xeon).", "r²SCAN single point, 5 runs (6 atoms): from 9 s (5×5×5 k-mesh, spin-polarised) to 32 s (1,024 k-points, spin-polarised) on 4 vCPUs (AMD EPYC), summing to 94 s.", "r²SCAN single point, 10 runs (spin-polarised): from 10 s (12 atoms, 256 k-points, light settings) to 36 s (24 atoms, 256 k-points) on 16 vCPUs (AMD EPYC), summing to 2.9 min.", "r²SCAN relaxation, 6 runs (spin-polarised): from 13 s (6 atoms, 10×10×10 k-mesh, 5 steps) to 37 s (24 atoms, 120 k-points, 6 steps) on 16 vCPUs (AMD EPYC), summing to 2.0 min.", "r²SCAN single point (6 atoms, 8×8×8 k-mesh, spin-polarised, light settings): 41 s on 4 vCPUs (AMD EPYC).", "r²SCAN single point with band energies (6 atoms, 1,024 k-points, bands at 371 k-points, spin-polarised): 19 s on 16 vCPUs (AMD EPYC).", "Together these used 93 vCPU-minutes."]}}